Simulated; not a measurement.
{"material": "amorphous SiO₂/largely crystalline HfO₂ with an oxide layer of 50% Ge and 50% Sr", "family": "dipole layers between amorphous silica and largely crystalline hafnia", "design": {"dopant": "Ge", "codopant": "Sr", "share": 50}, "added_cations_1e14_per_cm2": {"Ge": 3.63, "Sr": 3.63}, "method": "Learned potentials made this structure. NEP89 quenched the two films, and PET-MAD relaxed them, and then, with every mass set to 25 u, melted the middle of the stack at 5000 K, held it at 3200 K for 4.5 ps, cooled it to 1400 K in 9 ps and then to 100 K, and relaxed it. r²SCAN at 500 eV (PAW, Γ point, dipole correction) then relaxed it for up to 12 steps, towards 0.12 eV/Å. Atoms tagged 0 stayed where the potentials put them, and those tagged 2 moved as one body. The undoped stacks' and crystalline oxides' values were calculated beforehand in the DFT code, with the same PAW files. A threshold shift is the vacuum step of a blank, which is the same stack with a layer of HfO₂, less this stack's.", "check_against_measurements": "This method missed its check: for six elements, differences between mean shifts were 0.32 V off, where 0.25 was allowed and predicting no change gives 0.44. That supports a large change's direction, and not its size. The other quantities are unchecked. No measured shift was compared for Ge. Measured with Sr alone, in other stacks: the most negative of five caps of unknown dose (Kirsch et al., Applied Physics Letters, 2008), whose shifts were 0.25 to 0.6 V in size (Sivasubramani et al., VLSI Symposium 2007).", "limits": "There is no silicon channel, gate metal or fixed charge, and the layer was put at the interface by hand. The potentials have no explicit long-range electrostatics. PET-MAD's energies favour large dipoles more than r²SCAN's do, so it probably exaggerates differences between layers. The slab's free faces can set its gap. The melt's height is fixed by an assumed volume for each oxide, which the added thickness mostly repeats.", "note": "This is one small glass. Its step scatters from glass to glass by 0.6 to 1.2 V, depending on the layer, so only the mean of many is a prediction. A state's shares are as the DFT code divides it among the atoms, and another division would give other shares.", "zero_of_the_shifts": "The blank only adds HfO₂ to HfO₂, which should shift nothing, yet its vacuum step lies 0.26 ± 0.05 V from that of the stack with no layer, for an unknown cause. So the zero of these shifts is unsure by about that much, and those from the blank were mostly more negative than the measured ones.", "threshold_shift_of_all_cells_V": {"mean": -0.64, "standard_error": 0.074, "cells": 128, "mean_from_the_stack_with_no_layer": -0.375}, "r2SCAN": {"vacuum_step_hafnia_less_silica_eV": 0.358, "slab_gap_eV": 3.562, "highest_filled_state_shares": {"O": 0.95, "Si": 0.0, "Hf": 0.03, "Ge": 0.01, "Sr": 0.0}, "lowest_empty_state_shares": {"O": 0.69, "Si": 0.19, "Hf": 0.01, "Ge": 0.05, "Sr": 0.06}, "threshold_shift_V": -1.753, "largest_force_left_eV_per_angstrom": 0.109, "dopants": {"Ge": {"effective_coordination_number": 4.21, "oxygen_bond_angstrom": 1.802, "share_of_its_oxygens_on_Si": 0.19, "share_of_its_oxygens_on_Hf": 0.69}, "Sr": {"effective_coordination_number": 5.25, "oxygen_bond_angstrom": 2.532, "share_of_its_oxygens_on_Si": 0.5, "share_of_its_oxygens_on_Hf": 0.44}}, "Si_O_Si_bridges": 44, "oxygens_on_one_Si": 8, "O_O_bonds": 0}, "structure_from_the_learned_potentials": {"cell_angstrom": [10.5, 10.5, 29.0], "elements": "O O Si O Si O O O O O Si Si O O O O O O O Si O O Si O O O O O Si O O O O Si O Si O Si O O Si O O O Si O O O Si O Si Si Si Si Si O O O O O O O O O Si Si Si Si O Si O Si O O O Hf O O O O O O O Hf Hf O O O O O Hf Hf O O O O O O Hf Hf O O Hf O Hf O O Hf Hf O Hf Hf O O Hf O Hf O O Hf O O O O O O Hf O Hf O O Hf O O O Hf O Hf Hf O O Hf Hf O O O O O O Ge O O O Sr O O O Sr Ge Ge Sr O Ge Sr", "tags": "11101100100001111100010011001010101110101001101101000000001100000111111121221212111222211121221111211111122112211222122221212222112211121122211211111111111111111111", "positions_angstrom": [[3.059, 3.182, 11.444], [10.277, 4.598, 9.44], [1.144, 0.674, 9.043], [2.556, 7.418, 8.602], [1.78, 3.073, 16.405], [8.736, 1.246, 13.146], [2.048, 0.667, 7.775], [3.734, 3.728, 5.841], [1.112, 9.654, 9.697], [0.396, 8.59, 7.557], [4.088, 7.032, 8.251], [5.14, 9.681, 6.722], [4.251, 5.845, 7.164], [1.896, 1.307, 12.791], [5.823, 9.784, 12.799], [3.773, 0.243, 14.12], [0.33, 7.204, 9.912], [1.115, 5.216, 11.594], [7.866, 5.01, 7.452], [4.957, 4.532, 6.526], [5.914, 10.472, 7.924], [8.314, 10.408, 9.152], [1.022, 4.642, 8.415], [4.654, 8.32, 7.461], [7.759, 3.632, 12.274], [6.206, 9.457, 10.196], [7.579, 8.41, 7.753], [7.849, 2.363, 8.191], [2.346, 0.86, 14.344], [9.134, 9.117, 5.68], [2.406, 2.196, 15.21], [1.551, 3.405, 7.503], [7.201, 4.288, 9.814], [1.189, 8.236, 8.905], [6.623, 1.365, 11.382], [10.422, 5.765, 10.604], [4.582, 7.787, 11.96], [7.139, 3.821, 8.271], [3.791, 5.475, 11.502], [9.204, 5.132, 5.309], [2.547, 4.646, 10.995], [6.347, 9.361, 5.647], [3.873, 10.435, 6.049], [2.333, 4.844, 9.381], [5.692, 0.022, 11.394], [7.524, 7.031, 5.566], [6.408, 5.913, 11.689], [10.275, 1.328, 8.536], [2.306, 0.413, 6.191], [1.691, 1.463, 10.307], [7.704, 5.474, 5.904], [7.001, 9.549, 8.747], [0.225, 5.644, 5.697], [2.143, 3.384, 5.961], [7.676, 8.526, 6.127], [5.615, 3.677, 7.742], [6.231, 4.824, 5.497], [2.024, 1.841, 5.458], [4.993, 6.701, 9.539], [9.011, 1.931, 10.665], [0.423, 7.21, 5.241], [0.58, 5.734, 7.29], [1.295, 9.807, 5.525], [1.266, 4.502, 5.132], [0.193, 8.676, 5.965], [4.969, 6.502, 11.16], [7.585, 4.892, 11.253], [8.786, 1.448, 9.132], [8.968, 5.783, 11.311], [7.988, 2.024, 11.983], [4.122, 0.64, 11.2], [2.828, 1.596, 11.473], [9.203, 6.941, 22.033], [0.409, 3.052, 19.471], [7.453, 9.694, 23.807], [5.706, 8.405, 23.427], [7.389, 8.286, 19.785], [2.207, 4.421, 21.843], [4.003, 8.315, 19.915], [3.957, 2.011, 23.866], [3.907, 3.034, 19.944], [3.932, 5.548, 20.14], [1.438, 4.514, 15.697], [9.209, 3.162, 23.431], [0.454, 0.577, 22.333], [5.711, 4.413, 21.847], [0.459, 2.011, 23.86], [0.401, 2.335, 16.901], [0.447, 8.414, 20.024], [5.629, 2.81, 18.141], [9.204, 8.406, 23.426], [9.142, 9.509, 19.716], [3.95, 9.695, 23.801], [7.454, 7.253, 23.854], [1.989, 0.631, 18.387], [3.959, 0.335, 20.118], [2.089, 5.626, 18.34], [2.18, 8.136, 18.185], [7.455, 5.822, 22.327], [7.392, 1.697, 18.215], [7.516, 0.318, 20.213], [0.452, 6.807, 16.452], [5.748, 9.423, 19.771], [9.359, 0.598, 18.231], [3.927, 6.835, 18.416], [3.952, 7.255, 23.853], [3.955, 4.45, 23.799], [2.277, 4.185, 19.688], [2.222, 9.481, 19.704], [0.45, 9.696, 23.798], [3.953, 5.824, 22.327], [7.49, 6.891, 18.125], [7.493, 5.538, 20.205], [7.459, 2.009, 23.868], [3.955, 0.577, 22.339], [0.456, 4.452, 23.795], [4.052, 8.878, 13.522], [5.709, 9.664, 21.849], [2.206, 6.944, 22.029], [5.709, 3.159, 23.434], [2.208, 1.691, 22.045], [5.88, 0.31, 18.316], [5.704, 6.937, 22.037], [2.216, 7.401, 14.592], [2.202, 9.667, 21.843], [9.207, 4.416, 21.844], [2.208, 3.163, 23.429], [5.708, 1.688, 22.052], [4.036, 1.487, 18.37], [5.072, 8.497, 15.157], [9.206, 1.692, 22.047], [7.456, 0.574, 22.34], [0.412, 5.577, 20.219], [9.194, 5.532, 18.205], [9.237, 8.163, 18.155], [2.204, 8.407, 23.423], [4.033, 0.121, 16.797], [5.699, 4.205, 19.667], [0.454, 5.826, 22.321], [7.459, 4.45, 23.802], [9.199, 9.667, 21.847], [9.184, 4.362, 19.811], [0.428, 6.994, 18.536], [0.455, 7.256, 23.849], [7.668, 6.639, 16.208], [2.754, 3.116, 17.699], [5.737, 5.714, 18.34], [8.119, 2.598, 16.667], [7.102, 10.067, 16.083], [2.03, 6.219, 15.994], [3.671, 6.306, 16.466], [9.847, 8.66, 13.815], [1.153, 10.353, 14.905], [7.442, 8.23, 14.44], [5.579, 8.282, 17.836], [7.656, 3.055, 19.657], [0.37, 0.41, 20.216], [10.448, 10.357, 11.97], [5.456, 9.618, 16.546], [0.42, 1.453, 18.63], [9.169, 4.74, 15.955], [2.01, 9.055, 12.736], [1.041, 8.644, 14.152], [9.2, 0.733, 15.567]]}, "structure_after_r2SCAN": {"cell_angstrom": [10.5, 10.5, 29.0], "elements": "O O Si O Si O O O O O Si Si O O O O O O O Si O O Si O O O O O Si O O O O Si O Si O Si O O Si O O O Si O O O Si O Si Si Si Si Si O O O O O O O O O Si Si Si Si O Si O Si O O O Hf O O O O O O O Hf Hf O O O O O Hf Hf O O O O O O Hf Hf O O Hf O Hf O O Hf Hf O Hf Hf O O Hf O Hf O O Hf O O O O O O Hf O Hf O O Hf O O O Hf O Hf Hf O O Hf Hf O O O O O O Ge O O O Sr O O O Sr Ge Ge Sr O Ge Sr", "tags": "11101100100001111100010011001010101110101001101101000000001100000111111121221212111222211121221111211111122112211222122221212222112211121122211211111111111111111111", "positions_angstrom": [[3.162, 3.249, 11.305], [10.262, 4.578, 9.416], [1.156, 0.674, 9.06], [2.556, 7.418, 8.602], [1.943, 3.494, 16.4], [8.708, 1.323, 13.159], [2.048, 0.667, 7.775], [3.734, 3.728, 5.841], [1.121, 9.652, 9.698], [0.396, 8.59, 7.557], [4.088, 7.032, 8.251], [5.14, 9.681, 6.722], [4.251, 5.845, 7.164], [1.942, 1.545, 12.794], [5.861, 9.921, 12.801], [3.815, 0.507, 14.134], [0.328, 7.189, 9.891], [1.062, 5.174, 11.572], [7.866, 5.01, 7.452], [4.957, 4.532, 6.526], [5.914, 10.472, 7.924], [8.314, 10.418, 9.129], [1.022, 4.642, 8.415], [4.654, 8.32, 7.461], [7.726, 3.677, 12.248], [6.215, 9.481, 10.199], [7.579, 8.41, 7.753], [7.849, 2.363, 8.191], [2.404, 1.167, 14.372], [9.134, 9.117, 5.68], [2.41, 2.566, 15.15], [1.551, 3.405, 7.503], [7.172, 4.313, 9.798], [1.189, 8.236, 8.905], [6.635, 1.427, 11.303], [10.39, 5.755, 10.577], [4.616, 7.874, 12.094], [7.139, 3.821, 8.271], [3.678, 5.633, 11.54], [9.204, 5.132, 5.309], [2.534, 4.703, 10.984], [6.347, 9.361, 5.647], [3.873, 10.435, 6.049], [2.323, 4.891, 9.367], [5.707, 0.087, 11.37], [7.524, 7.031, 5.566], [6.346, 5.931, 11.676], [10.288, 1.334, 8.553], [2.306, 0.413, 6.191], [1.708, 1.47, 10.318], [7.704, 5.474, 5.904], [7.001, 9.549, 8.747], [0.225, 5.644, 5.697], [2.143, 3.384, 5.961], [7.676, 8.526, 6.127], [5.615, 3.677, 7.742], [6.231, 4.824, 5.497], [2.024, 1.841, 5.458], [4.947, 6.772, 9.586], [9.02, 1.957, 10.667], [0.423, 7.21, 5.241], [0.58, 5.734, 7.29], [1.295, 9.807, 5.525], [1.266, 4.502, 5.132], [0.193, 8.676, 5.965], [4.918, 6.604, 11.228], [7.532, 4.934, 11.237], [8.794, 1.455, 9.141], [8.924, 5.819, 11.251], [7.974, 2.078, 11.973], [4.137, 0.686, 11.171], [2.871, 1.678, 11.455], [9.363, 7.585, 22.134], [0.562, 3.65, 19.516], [7.613, 10.338, 23.908], [5.866, 9.049, 23.528], [7.545, 8.916, 19.88], [2.367, 5.065, 21.945], [4.172, 8.925, 20.035], [4.117, 2.655, 23.967], [4.02, 3.653, 19.997], [4.044, 6.169, 20.23], [1.615, 4.968, 15.744], [9.369, 3.806, 23.533], [0.614, 1.221, 22.434], [5.871, 5.057, 21.948], [0.619, 2.655, 23.962], [0.564, 2.814, 16.972], [0.606, 9.023, 20.116], [5.796, 3.396, 18.286], [9.364, 9.05, 23.527], [9.305, 10.105, 19.826], [4.11, 10.339, 23.902], [7.614, 7.897, 23.955], [2.158, 1.191, 18.498], [4.142, 0.954, 20.198], [2.213, 6.145, 18.348], [2.357, 8.691, 18.315], [7.615, 6.466, 22.428], [7.541, 2.299, 18.4], [7.678, 0.96, 20.308], [0.659, 7.346, 16.528], [5.897, 10.047, 19.867], [9.513, 1.155, 18.339], [4.105, 7.432, 18.519], [4.112, 7.899, 23.954], [4.115, 5.094, 23.9], [2.41, 4.799, 19.802], [2.395, 10.069, 19.824], [0.61, 10.34, 23.899], [4.113, 6.468, 22.428], [7.669, 7.456, 18.277], [7.691, 6.192, 20.289], [7.619, 2.653, 23.969], [4.115, 1.221, 22.44], [0.616, 5.096, 23.896], [4.081, 9.093, 13.616], [5.869, 10.308, 21.95], [2.366, 7.587, 22.13], [5.869, 3.803, 23.535], [2.368, 2.335, 22.146], [6.064, 0.894, 18.371], [5.864, 7.581, 22.138], [2.419, 7.762, 14.7], [2.362, 10.311, 21.944], [9.367, 5.06, 21.945], [2.368, 3.807, 23.53], [5.868, 2.332, 22.153], [4.211, 2.058, 18.418], [5.137, 8.925, 15.26], [9.366, 2.336, 22.149], [7.616, 1.218, 22.441], [0.595, 6.193, 20.312], [9.389, 6.114, 18.315], [9.403, 8.742, 18.257], [2.364, 9.051, 23.524], [4.199, 0.683, 16.845], [5.835, 4.803, 19.787], [0.614, 6.47, 22.423], [7.619, 5.094, 23.903], [9.359, 10.31, 21.948], [9.355, 4.97, 19.931], [0.589, 7.591, 18.627], [0.615, 7.9, 23.95], [7.818, 7.133, 16.361], [2.981, 3.589, 17.624], [5.899, 6.302, 18.481], [8.279, 3.109, 16.796], [7.2, 10.498, 16.064], [2.228, 6.626, 16.181], [3.882, 6.798, 16.594], [9.96, 8.842, 13.877], [1.212, 10.662, 14.955], [7.518, 8.629, 14.536], [5.707, 8.858, 17.937], [7.805, 3.701, 19.795], [0.525, 1.034, 20.318], [10.504, 10.522, 12.063], [5.563, 10.108, 16.576], [0.583, 2.021, 18.713], [9.341, 5.261, 16.116], [2.06, 9.312, 12.807], [1.134, 8.913, 14.278], [9.267, 1.204, 15.7]]}, "run_times": ["melt and quench of 2 cells with the learned potential PET-MAD, 64 runs (164 atoms): 3,518 to 6,139 s each on 4 vCPUs (AMD EPYC).", "r²SCAN relaxation, 128 runs (164 atoms): 112 to 991 s each on 16 vCPUs (AMD EPYC, Intel Xeon).", "HSE06 single point, 4 runs (164 atoms): 433 to 729 s each on 16 vCPUs (AMD EPYC, Intel Xeon)."]}